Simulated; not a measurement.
{"series": "Core levels after adsorption of the hydrides of Si, P, S and Cl on amorphous HfO₂ with 6.7 OH per nm²", "what_changes": "the element", "about": "These values are gathered from the members' own records, and the series may have further members that aren't given here. A pair of members is compared in the methods that have both. The methods disagree on it if two put it in opposite orders, each by more than any stated margin, and it's otherwise too close to tell if one is within that margin. Signs are counted likewise. A percentage is null where the mean size is within the margin. Agreement between methods doesn't show that they're right.", "quantities": [{"quantity": "shift of the named atom's line from the free molecule's, in eV", "methods_and_checks": ["Plane-wave PAW DFT in VASP 6.6.1, as the difference of total energies with and without a core hole, corrected on a surface for the hole's periodic images. Each functional takes the same structure, which r²SCAN+rVV10 in our DFT code relaxed, mostly from a learned potential's proposal. Each element's binding energies are tied to one measured line, so the functionals' agreement on their size shows little, and it's their changes between members that test them. The runs have a frozen core, and on our test molecules r²SCAN's 2p shifts of Al, Si, P and S were on average 6 to 7% larger than all-electron PySCF's, by up to 0.6 eV, and some metals' were off by as large a share or more. A small shift whose initial- and final-state parts nearly cancel can be off by a larger one. A member with unlike atoms of an element gives the sort that its note names. Unless the quantity names an element, that atom can be of another element from one member to the next, as the one that binds comes first. Outside metals each face has its own zero, its vacuum level, so a change of binding energy between faces includes that of their potentials, and spectra wouldn't show it as it stands. Members can differ in their site and coverage, and their own records have the known errors."], "members": [{"member": "PH3", "note": "2p3/2 of P in PH3, bonded to 3 H, and to Hf of the surface; counted from free PH3's P bonded to 3 H; its sort is unchecked against measurements", "r²SCAN": -1.04, "HSE06": -0.97, "PBEsol": -1.17}, {"member": "H2S", "note": "2p3/2 of S in H2S, bonded to 2 H, and to Hf of the surface; counted from free H2S's S bonded to 2 H; its sort is unchecked against measurements", "r²SCAN": -1.4, "HSE06": -1.34, "PBEsol": -1.54}], "agreement": {"margin": 0.1, "all methods": {"on_each_member's_sign": {"agree": 2, "disagree": 0}, "on_each_pair's_order": {"agree": 1, "disagree": 0}}, "HSE06 against r²SCAN": {"on_each_member's_sign": {"agree": 2, "disagree": 0}, "on_each_pair's_order": {"agree": 1, "disagree": 0}, "mean_difference": 0.065, "mean_absolute_difference_as_percent_of_the_mean_size": 5.3, "mean_absolute_difference_in_changes_between_members_as_percent_of_their_mean_size": 2.8}, "PBEsol against r²SCAN": {"on_each_member's_sign": {"agree": 2, "disagree": 0}, "on_each_pair's_order": {"agree": 1, "disagree": 0}, "mean_difference": -0.135, "mean_absolute_difference_as_percent_of_the_mean_size": 11.1, "mean_absolute_difference_in_changes_between_members_as_percent_of_their_mean_size": 2.8}}}, {"quantity": "shift from the substrate's own line, of a surface atom that the species has changed, in eV", "methods_and_checks": ["Plane-wave PAW DFT in VASP 6.6.1, as the difference of total energies with and without a core hole, corrected on a surface for the hole's periodic images. Each functional takes the same structure, which r²SCAN+rVV10 in our DFT code relaxed, mostly from a learned potential's proposal. Each element's binding energies are tied to one measured line, so the functionals' agreement on their size shows little, and it's their changes between members that test them. The runs have a frozen core, and on our test molecules r²SCAN's 2p shifts of Al, Si, P and S were on average 6 to 7% larger than all-electron PySCF's, by up to 0.6 eV, and some metals' were off by as large a share or more. A small shift whose initial- and final-state parts nearly cancel can be off by a larger one. A member with unlike atoms of an element gives the sort that its note names. Unless the quantity names an element, that atom can be of another element from one member to the next, as the one that binds comes first. Outside metals each face has its own zero, its vacuum level, so a change of binding energy between faces includes that of their potentials, and spectra wouldn't show it as it stands. Members can differ in their site and coverage, and their own records have the known errors."], "members": [{"member": "PH3", "note": "4f7/2 of surface Hf bonded to 6 O, and to P of the species; its sort is unchecked against measurements", "r²SCAN": 0.23, "HSE06": 0.24, "PBEsol": 0.21}, {"member": "H2S", "note": "4f7/2 of surface Hf bonded to 6 O, and to S of the species; its sort is unchecked against measurements", "r²SCAN": 0.25, "HSE06": 0.27, "PBEsol": 0.23}], "agreement": {"margin": 0.1, "all methods": {"on_each_member's_sign": {"agree": 2, "disagree": 0}, "on_each_pair's_order": {"agree": 0, "disagree": 0, "too_close_to_tell": 1}}, "HSE06 against r²SCAN": {"on_each_member's_sign": {"agree": 2, "disagree": 0}, "on_each_pair's_order": {"agree": 0, "disagree": 0, "too_close_to_tell": 1}, "mean_difference": 0.015, "mean_absolute_difference_as_percent_of_the_mean_size": 6.2, "mean_absolute_difference_in_changes_between_members_as_percent_of_their_mean_size": null}, "PBEsol against r²SCAN": {"on_each_member's_sign": {"agree": 2, "disagree": 0}, "on_each_pair's_order": {"agree": 0, "disagree": 0, "too_close_to_tell": 1}, "mean_difference": -0.02, "mean_absolute_difference_as_percent_of_the_mean_size": 8.3, "mean_absolute_difference_in_changes_between_members_as_percent_of_their_mean_size": null}}}]}